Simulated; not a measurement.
{"formula": "CsNp3O9", "space_group": "P-1", "property": "magnetic ground state among collinear orders", "method": {"name": "r²SCAN+U (U = 1 eV on Np)", "program": "dft", "known_error": "Our tests don't give its error for the magnetic order of a compound of Np or Pu, and it can choose the wrong order, or give one to a crystal that really has none."}, "notes": ["The moments are spins alone, and a site's is that within a sphere whose radius is about 0.4 of its atom's shortest bond.", "A label such as Np3 counts that element's sites, in the structure's order.", "The values with spin–orbit coupling rest on a further run, with no atom moved and the spins started along c. All the others leave it out. A small change in an actinide's spin doesn't show that the coupling matters little.", "The moments on neptunium are the spins alone, without the orbital moment, which opposes the spin and is usually as large or larger. The real moments on neptunium, and their order, may be quite different, or they may vanish.", "With spin–orbit coupling a gap in r²SCAN+U is usually too narrow, so it needn't be nearer the real one than the gap without.", "With a U, an order of the f orbitals can distort a crystal far more than it really does."], "caution": "Some of these results are doubtful; see the notes after them.", "structure": {"cell": {"a": 4.149, "b": 7.966, "c": 8.017, "alpha": 60.83, "beta": 89.82, "gamma": 89.67}, "sites": [["Cs", "1a", 0, 0, 0], ["Np", "1e", 0.5, 0.5, 0], ["Np", "1f", 0.5, 0, 0.5], ["Np", "1h", 0.5, 0.5, 0.5], ["O", "1b", 0, 0, 0.5], ["O", "1c", 0, 0.5, 0], ["O", "1g", 0, 0.5, 0.5], ["O", "2i", 0.4945, 0.211, 0.5905], ["O", "2i", 0.4986, 0.5956, 0.1772], ["O", "2i", 0.4998, 0.196, 0.2275]], "relaxed_in": "r²SCAN+U (U = 1 eV on Np)", "starting_structure": "a calculated one from the Alexandria database"}, "values": {"magnetic_order": "antiferromagnetic", "kind_of_order_is_decided_in_this_method": true, "net_moment_μB_per_formula_unit": 0.0, "site_moments_μB": {"Np3": [1.8, -1.8], "Np2": [1.04, -1.04], "Np1": [0.99, -0.99], "O5": [0.05, -0.05]}, "with_spin_orbit": {"sizes_of_spin_moments_μB": {"Np": {"from": 0.93, "to": 1.64}}}, "without_it_on_the_same_k_points": {"sizes_of_spin_moments_μB": {"Np": {"from": 0.99, "to": 1.8}}}, "list_of_orders": [{"order": "the ground state's order (spins opposed in all of the Np2–Np3 pairs at 3.98 Å, none of the Np1–Np3 pairs at 4.01 Å, all of the Np1–Np2 pairs at 4.04 Å and all of the Np3–Np3 pairs at 4.15 Å)", "energy_meV_per_magnetic_atom": -22}, {"order": "spins opposed in all of the Np2–Np3 pairs at 3.98 Å, half of the Np1–Np3 pairs at 4.01 Å, half of the Np1–Np2 pairs at 4.04 Å and all of the Np3–Np3 pairs at 4.15 Å", "energy_meV_per_magnetic_atom": -18.9}, {"order": "spins opposed in half of the Np2–Np3 pairs at 3.98 Å, half of the Np1–Np3 pairs at 4.01 Å, all of the Np1–Np2 pairs at 4.04 Å and all of the Np3–Np3 pairs at 4.15 Å", "energy_meV_per_magnetic_atom": -18.2}, {"order": "parallel spins", "energy_meV_per_magnetic_atom": 0}]}, "ground_state": {"method": "r²SCAN+U", "program": "dft", "energy_above_hull_meV_per_atom": 0}, "notes_on_the_results": {"notes": ["By their coarse meshes of k-points, the list's energies can be several meV off.", "The crystal's structure is within 0.1 Å of space group P2/m.", "The crystal's relaxation began in space group P6/mmm with 13 atoms in the primitive cell, and didn't keep that symmetry.", "Spins are opposed in all of the Np2–Np3 pairs at 3.98 Å and in none of the Np1–Np3 pairs at 4.01 Å. The spins form alternating (1 −2 0) layers, 2.7 Å apart. In the usual hexagonal axes of the undistorted crystal, they are (201) layers. The pairs that O bridges at over 140° are Np–O–Np at 3.98 to 4.15 Å (145 to 180°), all opposed; and Np–O–Np at 4.01 Å (143°), all parallel.", "This is the lowest state found from 21 collinear starts. The list's distances and energies, per Np, are from rougher runs with fewer k-points, on the structure relaxed from parallel spins. With the two compared states relaxed and with the full k-points, this state lies 22 meV per Np below parallel spins. The list leaves out further states, from −16.9 up.", "The electrons with a U may settle in several states, and this is the lowest that a search found in this cell. The orbitals with a U have less symmetry than the starting structure, and the atoms were free to follow."]}}